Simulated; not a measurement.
{"formula": "TiPd2Zn3", "space_group": "P4mm", "property": "electric field gradients and quadrupole couplings", "method": {"name": "r²SCAN", "program": "our DFT code", "known_error": "In our tests on 74 crystals, none a known magnet or with a U, 83 quadrupole couplings lay typically 10% from the measured ones, but small ones can be far off, and in four salts with nearly degenerate d orbitals Fe's Mössbauer splittings were mostly 1.6 to 3 times too large."}, "notes": ["The gradients are for atoms at rest. Vzz is the tensor's principal value of largest size. A coupling is the size of eQVzz/h, for the isotope's tabulated quadrupole moment Q (Stone, IAEA, INDC(NDS)-0833, 2021). A site's number counts its element's sites in the structure's order.", "The gradients are those of the magnetic state, whose order, uneven filling of the orbitals or slight distortion can give a site a gradient or an asymmetry that the structure's symmetry forbids. Where it makes a site's atoms differ, the largest is given. An NQR line leaves out the hyperfine field of that order, which would split it.", "The remaining notes are on the crystal's structure and ground state.", "r²SCAN can give a metal moments that are too large, or that the real one lacks, and can choose the wrong order."], "caution": "Some of these results are doubtful; see the notes after them.", "structure": {"cell": {"a": 3.18, "c": 8.608}, "sites": [["Ti", "1a", 0, 0, 0], ["Pd", "1a", 0, 0, 0.3402], ["Pd", "1b", 0.5, 0.5, 0.8338], ["Zn", "1a", 0, 0, 0.6645], ["Zn", "1b", 0.5, 0.5, 0.1801], ["Zn", "1b", 0.5, 0.5, 0.5008]], "relaxed_in": "r²SCAN", "starting_structure": "a calculated one from the Open Quantum Materials Database"}, "values": {"sites": {"Ti": {"Vzz_1e21_V_per_m2": 0.62, "asymmetry": 0.0, "isotope": "49Ti", "quadrupole_coupling_size_MHz": 3.7, "highest_NQR_line_MHz": 0.794}, "Pd1": {"Vzz_1e21_V_per_m2": -1.28, "asymmetry": 0.0, "isotope": "105Pd", "quadrupole_coupling_size_MHz": 20.4, "highest_NQR_line_MHz": 6.13}, "Pd2": {"Vzz_1e21_V_per_m2": -4.94, "asymmetry": 0.0, "isotope": "105Pd", "quadrupole_coupling_size_MHz": 78.9, "highest_NQR_line_MHz": 23.7}, "Zn1": {"Vzz_1e21_V_per_m2": -4.04, "asymmetry": 0.0, "Vzz_axis": "along c (along its bonds to Pd and Ti)", "isotope": "67Zn", "quadrupole_coupling_size_MHz": 11.9, "highest_NQR_line_MHz": 3.58}, "Zn2": {"Vzz_1e21_V_per_m2": 0.19, "asymmetry": 0.0, "Vzz_axis": "along c (towards a neighbouring Zn)", "isotope": "67Zn", "quadrupole_coupling_size_MHz": 0.565, "highest_NQR_line_MHz": 0.169}, "Zn3": {"Vzz_1e21_V_per_m2": -0.19, "asymmetry": 0.0, "Vzz_axis": "along c (along its bonds to Pd and Zn)", "isotope": "67Zn", "quadrupole_coupling_size_MHz": 0.553, "highest_NQR_line_MHz": 0.166}}}, "ground_state": {"method": "r²SCAN", "program": "our DFT code", "energy_above_hull_meV_per_atom": 73, "magnetic_order": "antiferromagnetic", "kind_of_order_is_decided_in_this_method": false}, "notes_on_the_results": {"notes": ["At Zn2, a coarser mesh of k-points changes the gradient by 13%.", "At Zn3, a coarser mesh of k-points changes the gradient by 24%.", "The gradient at Pd1 and Pd2 is what is left of large parts that cancel. In our repeats of gradients over 0.3 × 10²¹ V/m² that passed our other checks, our DFT code's and VASP's sizes differed by over a quarter at 3 of 36 sites of Pd and 12 of 55 of Pt.", "At Ti, Pd1 and Pd2, a coarser mesh of k-points may change the gradient by up to a quarter, or by 0.04 × 10²¹ V/m² where it is small.", "The remaining notes are on the crystal's structure and ground state.", "The magnetic order is undecided, since the lowest states are too close to rank with confidence."]}, "run_times": {"this_property": ["Our DFT code, r²SCAN single point with electric field gradients, 2 runs (12 atoms, spin-polarised): 36 s (484 k-points) and 69 s (1,176 k-points) on 16 vCPUs (AMD EPYC)."]}}